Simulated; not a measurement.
{"material": "amorphous Ga₀.₉Y₀.₁O₀.₉₁N₀.₃₉ on monolayer WSe₂", "family": "amorphous insulators on monolayer channels", "design": {"channel": "WSe2", "host": "Ga", "guest": "Y", "share": 0.1, "nitrogen": 0.3}, "what": "one periodic stack of amorphous Ga₀.₉Y₀.₁O₀.₉₁N₀.₃₉ and monolayer WSe₂, with two interfaces", "formula": "Ga58W12Y6H8N26O61Se24", "method": "A stack is periodic, with one perfect trigonal prismatic sheet of 12 formula units between the two faces of a film of the insulator. The film was melted and quenched alone by the learned potential PET-MAD, with every mass set to 25 u, and four hydrogens on each face, which extra anions balance (two H₂O in an oxide). Restraints kept it within 21 Å, the anions apart, and each hydrogen on an anion near its face. That potential, with D3's dispersion, laid the sheet on the film and set the stack's height. Then r²SCAN+rVV10 relaxed its atoms for up to about eight steps at Γ, and r²SCAN at one other k-point lined up the sheet and the film's middle by the potentials at their atoms. The insulator's edges are medians over 6 cells of the glass alone, which PET-MAD quenched and r²SCAN relaxed. They are from PBE0 with 1/ε∞ of exact exchange, in one snapshot of PET-MAD's zero-point and 300 K vibrations. The sheet is cut from the 2H crystal, as r²SCAN+rVV10 relaxes that. Its edges are the free sheet's in HSE06, each moved as spin–orbit coupling moves r²SCAN's. The code is our DFT code, but for the crystal, the spin–orbit shifts and the glass's ε∞, which are VASP's.", "check_against_measurements": {"summary": "This method failed its check, against 20 barriers for holes by photoemission on MoS₂ and WS₂ of one or more layers. A change of insulator was 1.31 eV off (root mean square), where 0.5 was allowed and predicting no change gives 1.28. The values were 1.0 eV off, and the worst, one each of TiO₂ and ZnO, 2.5 eV. Three changes of channel on silica were 0.95 eV off, against 0.57. Six conduction edges by internal photoemission were from 0.4 eV too low to 1.4 eV too high. These figures are from before hydrogen was tethered to the anions in the melt. The channel's gap, which the barrier for electrons subtracts, is unchecked, as are the density, the permittivity and the bonds.", "properties": {}}, "caveats": ["The barriers rest on the dipoles of the film's faces, which the potential and the assumed amount of hydrogen set, and the standard errors leave that out. The potential feels no long-range field, and nothing keeps a film unpolarised. So a stack's barriers are for the film's middle, between faces whose own can differ by 2 eV. An insulator that is grown on a sheet may meet it quite differently, and its screening of the sheet's gap isn't included.", "A stack has a gap if r²SCAN gives it over 0.3 eV at its one k-point. The others are averaged in, and the mean is unsound if they are the majority.", "By our own rule, a cell is partly crystallised if its cations' strongest Bragg peak is over half a perfect crystal's. Glassy ones have 0.15 to 0.4 of it, and some lie between.", "The hybrid's gaps of these glasses can miss those of real films by about 2 eV either way. Silica's is 9.9 eV against a measured 8.9 (Afanas'ev and Stesmans, 2000).", "The quick quench leaves defects in some films, such as molecules of water, or silicon with under four anions."], "this_stack": {"electron_barrier_ev": 0.095, "hole_barrier_ev": 1.67, "r2scan_gap_at_one_k_point_ev": 1.743}, "mean_of_all_stacks": {"electron_barrier_ev": -0.266, "hole_barrier_ev": 2.03, "percent_with_a_gap": 93.75}, "partly_crystallised": false, "strongest_bragg_peak_of_the_cations": 0.201, "closest_pair_across_without_hydrogen": {"atoms": "Se–O", "angstrom": 3.04}, "hydrogens_on_no_anion": 0, "oxygens_with_two_or_more_hydrogens": 0, "quench_ps": 15.6, "structure_from_learned_potential": {"lattice_angstrom": [[11.424, 0.0, 0.0], [-5.712, 9.894, 0.0], [0.0, 0.0, 26.452]], "sites_fractional": [["W", 0.1693, 0.6727, 0.0682], ["Se", 0.8396, 0.3419, 0.0059], ["Se", 0.8371, 0.3407, 0.1319], ["W", 0.3377, 0.0079, 0.0676], ["Se", 0.0039, 0.6751, 0.0058], ["Se", 0.0049, 0.673, 0.1324], ["W", 0.1699, 0.1727, 0.0694], ["Se", 0.8403, 0.8426, 0.0088], ["Se", 0.8382, 0.84, 0.133], ["W", 0.3382, 0.5096, 0.0692], ["Se", 0.0026, 0.1725, 0.0072], ["Se", 0.0057, 0.1755, 0.1331], ["W", 0.5058, 0.8403, 0.0679], ["Se", 0.1704, 0.507, 0.0062], ["Se", 0.1708, 0.5081, 0.1321], ["W", 0.5066, 0.3428, 0.0678], ["Se", 0.1693, 0.0067, 0.0059], ["Se", 0.174, 0.0085, 0.1323], ["W", 0.6711, 0.6739, 0.0695], ["Se", 0.3362, 0.3411, 0.0069], ["Se", 0.3393, 0.3417, 0.1313], ["W", 0.8379, 0.008, 0.0706], ["Se", 0.5059, 0.6737, 0.0055], ["Se", 0.5045, 0.6749, 0.1321], ["W", 0.6724, 0.1749, 0.0682], ["Se", 0.338, 0.8401, 0.0051], ["Se", 0.3365, 0.8382, 0.1287], ["W", 0.8383, 0.5079, 0.0689], ["Se", 0.5059, 0.1749, 0.0049], ["Se", 0.5052, 0.1761, 0.1297], ["W", 0.0063, 0.841, 0.0702], ["Se", 0.6737, 0.5103, 0.0054], ["Se", 0.6709, 0.5068, 0.1319], ["W", 0.0042, 0.3409, 0.0695], ["Se", 0.674, 0.0078, 0.0059], ["Se", 0.6688, 0.0076, 0.132], ["Ga", 0.9312, 0.9558, 0.4958], ["O", 0.4616, 0.5304, 0.4691], ["N", 0.2289, 0.3479, 0.3879], ["O", 0.5725, 0.3603, 0.4516], ["O", 0.2296, 0.7787, 0.5699], ["N", 0.2471, 0.6186, 0.4394], ["O", 0.0111, 0.3631, 0.8102], ["Ga", 0.262, 0.6971, 0.5096], ["O", 0.9384, 0.8297, 0.613], ["Ga", 0.5266, 0.077, 0.2803], ["O", 0.6907, 0.6016, 0.6363], ["Ga", 0.3788, 0.4211, 0.7149], ["N", 0.7329, 0.7795, 0.8966], ["N", 0.9836, 0.6649, 0.3963], ["Ga", 0.8407, 0.3958, 0.6514], ["Y", 0.416, 0.9192, 0.7011], ["O", 0.9633, 0.5934, 0.8004], ["Ga", 0.6954, 0.605, 0.8797], ["O", 0.2108, 0.0153, 0.5578], ["Ga", 0.1906, 0.1833, 0.4157], ["Ga", 0.8016, 0.9981, 0.3266], ["Ga", 0.5834, 0.3006, 0.7375], ["Ga", 0.0054, 0.0872, 0.8078], ["Ga", 0.8158, 0.3, 0.2852], ["O", 0.4565, 0.7658, 0.5061], ["N", 0.5125, 0.4335, 0.3488], ["Ga", 0.8109, 0.7557, 0.6678], ["Ga", 0.6285, 0.1326, 0.5742], ["O", 0.5149, 0.1551, 0.8416], ["Ga", 0.0235, 0.9911, 0.7132], ["O", 0.5931, 0.1994, 0.5148], ["O", 0.9713, 0.3886, 0.4316], ["O", 0.8499, 0.8869, 0.3648], ["Ga", 0.5028, 0.5511, 0.5391], ["O", 0.1763, 0.2409, 0.8213], ["N", 0.5438, 0.7438, 0.3889], ["O", 0.2364, 0.8255, 0.4706], ["Ga", 0.1523, 0.4483, 0.4072], ["N", 0.4569, 0.3505, 0.7648], ["Ga", 0.6741, 0.3884, 0.5099], ["O", 0.7936, 0.2729, 0.598], ["Ga", 0.1729, 0.9364, 0.4918], ["O", 0.1525, 0.9365, 0.2758], ["N", 0.3944, 0.9914, 0.2288], ["Ga", 0.5679, 0.4194, 0.6332], ["N", 0.6848, 0.8454, 0.7851], ["O", 0.5914, 0.4402, 0.5601], ["Ga", 0.96, 0.4249, 0.5008], ["Ga", 0.8912, 0.664, 0.4549], ["Ga", 0.3333, 0.0364, 0.3812], ["N", 0.9964, 0.3578, 0.2678], ["Ga", 0.9422, 0.266, 0.8729], ["N", 0.1192, 0.5169, 0.541], ["O", 0.7555, 0.8831, 0.6707], ["O", 0.774, 0.4888, 0.8754], ["O", 0.6921, 0.6105, 0.8074], ["O", 0.9756, 0.0595, 0.5556], ["O", 0.3994, 0.3095, 0.6626], ["O", 0.168, 0.0622, 0.3612], ["O", 0.727, 0.3282, 0.7809], ["O", 0.5917, 0.965, 0.8721], ["O", 0.2057, 0.5704, 0.6382], ["Ga", 0.3022, 0.1197, 0.687], ["O", 0.6544, 0.8422, 0.2918], ["Ga", 0.6409, 0.8635, 0.5259], ["O", 0.0953, 0.3404, 0.909], ["Ga", 0.7174, 0.8075, 0.4141], ["Ga", 0.3028, 0.9497, 0.5966], ["Y", 0.8256, 0.6582, 0.5664], ["O", 0.4572, 0.8597, 0.7761], ["O", 0.2806, 0.9266, 0.8223], ["O", 0.0309, 0.1106, 0.4522], ["O", 0.8827, 0.0815, 0.8549], ["Ga", 0.478, 0.7516, 0.3255], ["O", 0.4473, 0.1221, 0.7275], ["Ga", 0.5033, 0.4893, 0.811], ["Ga", 0.1915, 0.4051, 0.7932], ["N", 0.7621, 0.351, 0.3516], ["O", 0.979, 0.913, 0.8148], ["Ga", 0.0671, 0.0042, 0.5977], ["O", 0.6516, 0.0329, 0.6955], ["Ga", 0.0626, 0.2387, 0.2724], ["O", 0.6628, 0.7168, 0.5453], ["N", 0.3775, 0.5077, 0.5905], ["O", 0.2056, 0.7136, 0.7259], ["Y", 0.2893, 0.3734, 0.894], ["O", 0.1275, 0.0944, 0.6572], ["O", 0.1881, 0.0479, 0.746], ["Ga", 0.1454, 0.5346, 0.2865], ["Y", 0.0154, 0.8516, 0.3425], ["N", 0.242, 0.2747, 0.2742], ["Ga", 0.4821, 0.7071, 0.7714], ["Y", 0.3214, 0.141, 0.8121], ["O", 0.2962, 0.1836, 0.8943], ["O", 0.1468, 0.6807, 0.2596], ["Ga", 0.8742, 0.1266, 0.452], ["Ga", 0.4752, 0.1742, 0.4618], ["O", 0.89, 0.2337, 0.5085], ["O", 0.2284, 0.859, 0.3602], ["Ga", 0.2371, 0.118, 0.2934], ["Ga", 0.4305, 0.6704, 0.443], ["Ga", 0.6863, 0.1675, 0.3753], ["O", 0.4781, 0.0661, 0.6114], ["Y", 0.0992, 0.7923, 0.7742], ["Ga", 0.2622, 0.8505, 0.2783], ["N", 0.9456, 0.0995, 0.7371], ["Ga", 0.9246, 0.4818, 0.3818], ["N", 0.9572, 0.3999, 0.704], ["Ga", 0.1886, 0.4332, 0.5884], ["N", 0.3375, 0.5719, 0.2979], ["O", 0.9288, 0.5655, 0.6176], ["N", 0.9799, 0.8241, 0.4963], ["Ga", 0.1537, 0.5428, 0.7056], ["Ga", 0.8134, 0.7809, 0.7823], ["Ga", 0.1745, 0.7206, 0.4084], ["N", 0.7648, 0.933, 0.4706], ["O", 0.5175, 0.4643, 0.882], ["Ga", 0.5967, 0.3458, 0.3229], ["O", 0.4644, 0.8123, 0.6375], ["Ga", 0.3388, 0.4077, 0.3277], ["N", 0.1949, 0.3955, 0.7215], ["O", 0.7745, 0.2366, 0.8875], ["N", 0.4701, 0.614, 0.7084], ["O", 0.5205, 0.0948, 0.4074], ["O", 0.434, 0.8835, 0.3049], ["N", 0.7011, 0.0119, 0.5732], ["Ga", 0.6865, 0.3011, 0.8508], ["Ga", 0.4574, 0.9671, 0.8287], ["O", 0.7271, 0.6493, 0.4311], ["O", 0.6959, 0.1053, 0.3053], ["N", 0.2899, 0.0934, 0.447], ["Ga", 0.6468, 0.9341, 0.6376], ["O", 0.0982, 0.5301, 0.3544], ["Ga", 0.4188, 0.6347, 0.6437], ["Ga", 0.0988, 0.6166, 0.597], ["N", 0.3676, 0.5439, 0.8178], ["N", 0.8549, 0.5166, 0.5031], ["Ga", 0.5565, 0.4951, 0.4164], ["O", 0.0364, 0.2782, 0.6194], ["O", 0.6699, 0.3646, 0.6736], ["N", 0.9199, 0.7985, 0.724], ["O", 0.2518, 0.9448, 0.6624], ["O", 0.9409, 0.0634, 0.2831], ["O", 0.8086, 0.1117, 0.3871], ["Ga", 0.7525, 0.978, 0.7326], ["O", 0.6412, 0.2766, 0.2639], ["Ga", 0.0207, 0.2643, 0.6961], ["Ga", 0.7212, 0.9076, 0.8544], ["O", 0.4171, 0.1367, 0.3198], ["Ga", 0.8916, 0.1658, 0.5741], ["Ga", 0.9157, 0.4314, 0.7718], ["H", 0.3646, 0.0493, 0.2098], ["H", 0.3719, 0.5716, 0.2622], ["H", 0.6483, 0.8741, 0.2587], ["H", 0.4222, 0.9455, 0.2023], ["H", 0.651, 0.0609, 0.883], ["H", 0.8502, 0.5355, 0.8501], ["H", 0.816, 0.8305, 0.9187], ["H", 0.3635, 0.1783, 0.9147]]}, "structure_after_r2scan": {"lattice_angstrom": [[11.424, 0.0, 0.0], [-5.712, 9.894, 0.0], [0.0, 0.0, 26.452]], "sites_fractional": [["W", 0.2209, 0.6632, 0.0664], ["Se", 0.891, 0.3316, 0.0032], ["Se", 0.8877, 0.3303, 0.1297], ["W", 0.3896, 0.9985, 0.0659], ["Se", 0.0554, 0.6638, 0.0029], ["Se", 0.0552, 0.6631, 0.1301], ["W", 0.2206, 0.1637, 0.0671], ["Se", 0.8897, 0.8305, 0.0045], ["Se", 0.8892, 0.8304, 0.1301], ["W", 0.3898, 0.4993, 0.0683], ["Se", 0.055, 0.1638, 0.0037], ["Se", 0.0549, 0.1639, 0.1308], ["W", 0.5571, 0.8305, 0.0659], ["Se", 0.2234, 0.4969, 0.0044], ["Se", 0.2211, 0.4977, 0.1307], ["W", 0.5563, 0.3314, 0.0663], ["Se", 0.2213, 0.9975, 0.0034], ["Se", 0.2214, 0.9969, 0.129], ["W", 0.7215, 0.6638, 0.067], ["Se", 0.3874, 0.3323, 0.0048], ["Se", 0.3896, 0.3302, 0.1303], ["W", 0.8893, 0.9978, 0.0671], ["Se", 0.5548, 0.6627, 0.0035], ["Se", 0.5571, 0.6661, 0.1307], ["W", 0.7229, 0.1647, 0.0657], ["Se", 0.3889, 0.8303, 0.003], ["Se", 0.3895, 0.8294, 0.1278], ["W", 0.8893, 0.4977, 0.0663], ["Se", 0.5561, 0.165, 0.0024], ["Se", 0.5573, 0.1654, 0.1287], ["W", 0.0556, 0.8294, 0.0668], ["Se", 0.7225, 0.4984, 0.0032], ["Se", 0.7223, 0.4969, 0.1298], ["W", 0.0554, 0.33, 0.0672], ["Se", 0.7238, 0.9975, 0.0027], ["Se", 0.7219, 0.9982, 0.1295], ["Ga", 0.9197, 0.9588, 0.4967], ["O", 0.4489, 0.5311, 0.47], ["N", 0.2173, 0.3493, 0.3884], ["O", 0.5613, 0.3623, 0.4521], ["O", 0.2179, 0.7802, 0.5707], ["N", 0.2355, 0.6201, 0.4401], ["O", 0.9988, 0.3671, 0.8105], ["Ga", 0.25, 0.6985, 0.5102], ["O", 0.9273, 0.8318, 0.6134], ["Ga", 0.5151, 0.0777, 0.2803], ["O", 0.6787, 0.605, 0.6367], ["Ga", 0.367, 0.4244, 0.7161], ["N", 0.7307, 0.7874, 0.8986], ["N", 0.973, 0.6671, 0.3968], ["Ga", 0.828, 0.399, 0.652], ["Y", 0.4049, 0.9225, 0.7021], ["O", 0.9507, 0.5968, 0.7999], ["Ga", 0.686, 0.6105, 0.8803], ["O", 0.1987, 0.0161, 0.5581], ["Ga", 0.1795, 0.185, 0.4164], ["Ga", 0.7906, 0.999, 0.3275], ["Ga", 0.5712, 0.3039, 0.7384], ["Ga", 0.9933, 0.0909, 0.8083], ["Ga", 0.8039, 0.3012, 0.286], ["O", 0.4451, 0.7688, 0.5066], ["N", 0.5017, 0.4356, 0.3493], ["Ga", 0.8001, 0.7588, 0.6683], ["Ga", 0.6174, 0.1349, 0.5749], ["O", 0.5025, 0.158, 0.8423], ["Ga", 0.0115, 0.9955, 0.7131], ["O", 0.5841, 0.2012, 0.5148], ["O", 0.959, 0.3896, 0.4325], ["O", 0.8393, 0.888, 0.3653], ["Ga", 0.4906, 0.5518, 0.5399], ["O", 0.1647, 0.2443, 0.8218], ["N", 0.5318, 0.7427, 0.3894], ["O", 0.2232, 0.8264, 0.4714], ["Ga", 0.1402, 0.4493, 0.408], ["N", 0.446, 0.3544, 0.766], ["Ga", 0.6629, 0.3902, 0.5106], ["O", 0.7816, 0.2758, 0.5988], ["Ga", 0.1612, 0.9389, 0.4921], ["O", 0.1433, 0.9397, 0.2765], ["N", 0.3835, 0.9909, 0.2287], ["Ga", 0.5561, 0.4229, 0.6339], ["N", 0.6729, 0.8475, 0.7862], ["O", 0.5809, 0.4426, 0.5608], ["Ga", 0.9475, 0.426, 0.5018], ["Ga", 0.8794, 0.6661, 0.4551], ["Ga", 0.3221, 0.038, 0.3818], ["N", 0.9844, 0.3595, 0.2677], ["Ga", 0.929, 0.2692, 0.873], ["N", 0.1077, 0.5187, 0.5414], ["O", 0.7438, 0.8857, 0.6713], ["O", 0.7622, 0.4925, 0.8756], ["O", 0.6808, 0.614, 0.808], ["O", 0.9641, 0.0618, 0.5563], ["O", 0.3879, 0.3128, 0.6636], ["O", 0.1572, 0.0646, 0.3619], ["O", 0.7145, 0.3311, 0.7817], ["O", 0.5797, 0.9678, 0.8729], ["O", 0.1936, 0.5715, 0.6387], ["Ga", 0.2902, 0.1229, 0.6874], ["O", 0.6429, 0.8433, 0.2928], ["Ga", 0.6296, 0.8659, 0.5264], ["O", 0.0825, 0.3435, 0.9086], ["Ga", 0.7065, 0.8094, 0.4148], ["Ga", 0.2911, 0.9511, 0.5972], ["Y", 0.8136, 0.6607, 0.5667], ["O", 0.4459, 0.8629, 0.7768], ["O", 0.2692, 0.9303, 0.8216], ["O", 0.0202, 0.1139, 0.453], ["O", 0.8694, 0.0851, 0.8549], ["Ga", 0.4661, 0.7532, 0.3261], ["O", 0.4353, 0.1254, 0.7282], ["Ga", 0.492, 0.4932, 0.8124], ["Ga", 0.1795, 0.4084, 0.794], ["N", 0.7508, 0.3523, 0.352], ["O", 0.9673, 0.917, 0.8161], ["Ga", 0.0557, 0.006, 0.598], ["O", 0.6388, 0.0339, 0.6961], ["Ga", 0.0509, 0.2408, 0.2744], ["O", 0.6504, 0.7181, 0.5453], ["N", 0.3654, 0.5087, 0.5913], ["O", 0.1948, 0.7161, 0.7261], ["Y", 0.2762, 0.3743, 0.8955], ["O", 0.1158, 0.0975, 0.6571], ["O", 0.1758, 0.0531, 0.7461], ["Ga", 0.1326, 0.5356, 0.2874], ["Y", 0.005, 0.853, 0.3427], ["N", 0.2303, 0.2771, 0.2753], ["Ga", 0.4701, 0.7099, 0.772], ["Y", 0.3087, 0.1436, 0.812], ["O", 0.2836, 0.1853, 0.8941], ["O", 0.1322, 0.6822, 0.2618], ["Ga", 0.8631, 0.1292, 0.4527], ["Ga", 0.4647, 0.1764, 0.4623], ["O", 0.8786, 0.2353, 0.5094], ["O", 0.218, 0.861, 0.3611], ["Ga", 0.2271, 0.1208, 0.2943], ["Ga", 0.4189, 0.6719, 0.444], ["Ga", 0.6762, 0.1694, 0.3758], ["O", 0.4662, 0.0699, 0.6115], ["Y", 0.0876, 0.7945, 0.7739], ["Ga", 0.251, 0.8524, 0.279], ["N", 0.9332, 0.1024, 0.7379], ["Ga", 0.9135, 0.4835, 0.3826], ["N", 0.9454, 0.4034, 0.7042], ["Ga", 0.1761, 0.4341, 0.5891], ["N", 0.3259, 0.574, 0.2982], ["O", 0.917, 0.568, 0.6179], ["N", 0.9683, 0.8272, 0.4959], ["Ga", 0.142, 0.5449, 0.7061], ["Ga", 0.8027, 0.7845, 0.7833], ["Ga", 0.1633, 0.7225, 0.4093], ["N", 0.7536, 0.9358, 0.471], ["O", 0.507, 0.4733, 0.8839], ["Ga", 0.5837, 0.3451, 0.3237], ["O", 0.4517, 0.8153, 0.6378], ["Ga", 0.3282, 0.4105, 0.3282], ["N", 0.1823, 0.3977, 0.7222], ["O", 0.7625, 0.2413, 0.8885], ["N", 0.4562, 0.6166, 0.7089], ["O", 0.51, 0.0973, 0.4076], ["O", 0.4225, 0.8849, 0.3055], ["N", 0.6894, 0.014, 0.5739], ["Ga", 0.6737, 0.3044, 0.8515], ["Ga", 0.4455, 0.9708, 0.8291], ["O", 0.7145, 0.6511, 0.4325], ["O", 0.6844, 0.1068, 0.3061], ["N", 0.2794, 0.0954, 0.4473], ["Ga", 0.6344, 0.9356, 0.6381], ["O", 0.0864, 0.5295, 0.3552], ["Ga", 0.4046, 0.6373, 0.6443], ["Ga", 0.0868, 0.6177, 0.5974], ["N", 0.3558, 0.5472, 0.8181], ["N", 0.8435, 0.519, 0.5033], ["Ga", 0.544, 0.4969, 0.4171], ["O", 0.0238, 0.2798, 0.6202], ["O", 0.6577, 0.3679, 0.6743], ["N", 0.9087, 0.8035, 0.7247], ["O", 0.2404, 0.9478, 0.663], ["O", 0.9286, 0.0652, 0.2835], ["O", 0.7982, 0.1134, 0.3875], ["Ga", 0.7403, 0.9793, 0.7334], ["O", 0.6298, 0.2775, 0.2642], ["Ga", 0.0079, 0.2671, 0.6971], ["Ga", 0.7094, 0.9109, 0.8554], ["O", 0.4062, 0.1388, 0.3202], ["Ga", 0.8793, 0.1671, 0.5749], ["Ga", 0.9029, 0.4339, 0.7718], ["H", 0.3542, 0.0487, 0.2095], ["H", 0.3597, 0.573, 0.2624], ["H", 0.64, 0.8721, 0.2587], ["H", 0.4106, 0.9436, 0.2026], ["H", 0.6381, 0.0631, 0.8844], ["H", 0.8374, 0.5383, 0.85], ["H", 0.8285, 0.8421, 0.9102], ["H", 0.3473, 0.1738, 0.9142]]}, "definitions": "The barrier for holes is the channel's valence edge less the insulator's, and that for electrons is the insulator's conduction edge less the channel's. By our own rule, the glass's valence edge passes over one filled level for every 20 anions, which in oxides usually puts it 0.2 to 0.7 eV under the highest, and with nitrogen can put it further. Its conduction edge passes over up to as many empty levels that are spread over fewer than ten atoms.", "run_times": ["r²SCAN and HSE06 on the channel in our DFT code, 2 runs (3 to 12 atoms): 24 to 45 s each on 16 vCPUs (AMD EPYC, Intel Xeon).", "melt, quench and vibrations of the glass with PET-MAD, 6 runs (122 atoms): 3,070 to 3,179 s each on 4 vCPUs (AMD EPYC).", "r²SCAN relaxation of the glass in our DFT code, 6 runs (122 atoms): 393 to 597 s each on 16 vCPUs (AMD EPYC).", "levels of the glass in our DFT code, once with HSE06 and twice with dielectric-dependent PBE0, 6 runs (122 atoms): 424 to 635 s each on 16 vCPUs (AMD EPYC).", "melt and quench of the film with PET-MAD, 16 runs (159 atoms): 1,515 to 3,329 s each on 4 vCPUs (AMD EPYC, Intel Xeon).", "relaxation of the sheet on the film with PET-MAD and D3, 16 runs (195 atoms): 482 to 819 s each on 4 vCPUs (AMD EPYC, Intel Xeon).", "r²SCAN+rVV10 relaxation of the stack in our DFT code, 16 runs (195 atoms): 88 to 171 s each on 16 vCPUs (AMD EPYC, Intel Xeon)."]}